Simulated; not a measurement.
{"formula": "SrF2", "space_group": "P-62m", "property": "lattice thermal conductivity", "of": {"temperature_K": 300}, "method": {"name": "the phonons' Boltzmann equation with three-phonon, four-phonon and isotope scattering, and wave-like tunnelling between branches, on forces from r²SCAN", "program": "The DFT code, phono3py 4.13 and FourPhonon 1.3, with our own scripts for the force constants", "known_error": "In our test of r²SCAN near 300 K on 7 crystals with such strongly damped phonons, it was typically a factor of 1.4 from the measured value, and mostly too low."}, "notes": ["The conductivity is a mean over directions, for the perfect lattice as it is at 0 K, whether or not that survives to this temperature.", "The force constants were fitted to the forces in 100 randomly displaced supercells, with Born charges found by perturbation theory with r²SCAN.", "The strongest bonds set the cubic forces' share, which says little of a loosely held atom.", "The carriers' medians are weighted by the heat that each mode carries, and that of the free path needn't be the product of the other two. These medians follow whichever modes still carry the heat, so more scattering can raise them.", "Branches are counted from the lowest at each wavevector.", "The phonons' mesh has 1,215 wavevectors, and a listed mode's share of the heat is that of all its equivalent wavevectors together. The modes nearest Γ also stand for the longer waves that the mesh misses, so their shares, and those of the lowest frequencies, depend on the mesh.", "Tunnelling between branches is in the conductivity, and is left out of the shares of the heat and of the medians.", "An element's sites are numbered in the order in which the structure lists them.", "Wavevectors q are in the reciprocal axes of the conventional cell.", "The remaining notes are on the crystal's structure and ground state.", "The gap of a halide in r²SCAN is typically 25 to 35% too narrow, by our tests."], "caution": "Some of these results are doubtful; see the notes after them.", "structure": {"cell": {"a": 6.384, "c": 3.709}, "sites": [["Sr", "1a", 0, 0, 0], ["Sr", "2d", "1/3", "2/3", 0.5], ["F", "3f", 0.4131, 0, 0], ["F", "3g", 0.7432, 0, 0.5]], "relaxed_in": "r²SCAN", "starting_structure": "a calculated one from the Open Quantum Materials Database"}, "values": {"conductivity_W_per_m_K": 2.0, "conductivity_by_axis_W_per_m_K": {"a": 1.8, "b": 1.8, "c": 2.2}, "isotopically_pure_conductivity_W_per_m_K": 2.0, "conductivity_in_100_nm_grains_W_per_m_K": 1.7, "conductivity_by_axis_within_one_100_nm_grain_W_per_m_K": {"a": 1.6, "b": 1.6, "c": 2.0}, "frequency_below_which_heat_is_carried_in_100_nm_grains_cm-1": {"50%": 73, "90%": 274}, "percent_of_heat_by_the_lowest_three_branches_in_100_nm_grains": 57, "lattice_thermal_diffusivity_mm2_per_s": 0.76, "isochoric_heat_capacity_MJ_per_m3_K": 2.58, "heat_carriers": {"median_free_path_nm": 7.7, "median_speed_km_per_s": 2.8, "median_lifetime_ps": 2.3, "percent_of_heat_capacity_that_carries_half_the_heat": 1.2}, "frequency_below_which_heat_is_carried_cm-1": {"50%": 63, "90%": 249}, "percent_of_heat_by_frequency_cm-1": {"0 to 50": 41, "50 to 100": 29, "100 to 150": 13, "150 to 200": 4, "200 to 250": 4, "250 to 300": 4, "300 to 350": 4, "over 350": 3}, "percent_of_heat_by_branch": {"1": 15, "2": 30, "3": 18, "4": 8, "5": 3, "6": 3, "7 to 27": 22}, "modes_that_carry_the_most_heat": [{"branch": 2, "at": "q = (1/9, 0, 1/15)", "equivalent_wavevectors": 12, "frequency_cm-1": 26, "speed_km_per_s": 2.9, "lifetime_ps": 24, "percent_of_heat": 6.2}, {"branch": 3, "at": "q = (1/9, 0, 0)", "equivalent_wavevectors": 6, "frequency_cm-1": 36, "speed_km_per_s": 5.2, "lifetime_ps": 12, "percent_of_heat": 5.9}, {"branch": 2, "at": "q = (1/9, 0, 0)", "equivalent_wavevectors": 6, "frequency_cm-1": 20, "speed_km_per_s": 3.0, "lifetime_ps": 29, "percent_of_heat": 4.7}, {"branch": 3, "at": "q = (1/9, 0, 1/15)", "equivalent_wavevectors": 12, "frequency_cm-1": 47, "speed_km_per_s": 5.0, "lifetime_ps": 4.3, "percent_of_heat": 3.3}, {"branch": 3, "at": "q = (0, 0, 1/15)", "equivalent_wavevectors": 2, "frequency_cm-1": 32, "speed_km_per_s": 5.2, "lifetime_ps": 17, "percent_of_heat": 2.7}, {"branch": 1, "at": "q = (1/9, 0, 1/15)", "equivalent_wavevectors": 12, "frequency_cm-1": 26, "speed_km_per_s": 2.8, "lifetime_ps": 11, "percent_of_heat": 2.5}, {"branch": 1, "at": "q = (1/9, 0, 0)", "equivalent_wavevectors": 6, "frequency_cm-1": 19, "speed_km_per_s": 2.8, "lifetime_ps": 15, "percent_of_heat": 2.2}, {"branch": 2, "at": "q = (1/9, 1/9, 2/15)", "equivalent_wavevectors": 12, "frequency_cm-1": 49, "speed_km_per_s": 2.9, "lifetime_ps": 7.3, "percent_of_heat": 1.4}], "heat_capacity_weighted_anharmonic_linewidth_percent_of_frequency": 5.3, "cubic_forces_at_classical_thermal_displacements_percent_of_harmonic": 19, "four_phonon_percent_of_heat_carrying_phonons_scattering": 14, "tunnelling_percent_of_conductivity": 20}, "measured": ["Measured on SrF2 (cubic, Fm-3m): thermal conductivity 8.3 W/(m K) (single crystal, 300 K).", "Measured on SrF2 (Fm-3m): thermal conductivity 0.1 W/(cm K).", "Measured on SrF2 (Fm-3m): thermal conductivity 9.9 W/(m K) (295 K).", "Measured on SrF2 (Fm-3m): thermal conductivity 8 W/(m K) (undoped)."], "ground_state": {"method": "r²SCAN", "program": "dft", "energy_above_hull_meV_per_atom": 33, "magnetic_order": "none"}, "notes_on_the_results": {"notes": ["The conductivity would be 14% higher without four-phonon scattering, and unchanged in the relaxation-time approximation.", "Our own correction for the longest sound waves, which phono3py's mesh samples poorly, gives 10% of the conductivity.", "The grains' walls are taken to scatter every phonon. The conductivity in grains includes 0.40 W/(m K) of tunnelling, which was calculated again with the walls' scattering added to the modes' widths. The values by axis within one grain include tunnelling.", "Tunnelling isn't calculated again for the mean values without four-phonon scattering and with one isotope of each element, but is held at 0.40 W/(m K).", "By the fitted force constants, the lowest optical mode at Γ is 64 cm⁻¹, moving the atoms mostly along c, with 100% of its kinetic energy on Sr (100% on Sr2); and the lowest mode of the waves that double the cell, at M, is 61 cm⁻¹, moving the atoms mostly along c, with 94% of its kinetic energy on Sr (89% on Sr2). A mode can be low because its atoms are heavy, so these shares needn't show which atom is held most loosely.", "At 300 K its phonons are strongly damped. Heat then also shifts their frequencies, which is left out, and can change the value by a third or more.", "A separate calculation of its harmonic spectrum, by frozen waves, found no imaginary mode at its own wavevectors.", "The remaining notes are on the crystal's structure and ground state.", "The crystal lies 33 meV per atom above another structure of this formula, a measured one (COD 9009043) in space group Fm-3m."]}, "run_times": {"this_property": ["Drawing of randomly displaced supercells: 1 s on 4 vCPUs (Intel Xeon).", "r²SCAN single point, 104 runs: from 6 s (27 atoms, 8 k-points) to 33 s (45 atoms, 2×2×2 k-mesh) on 4 vCPUs (Intel Xeon), summing to 22 min.", "r²SCAN DFPT permittivity and Born charges with their ground state (9 atoms, 96 k-points, further k-points of its own for the field's response): 13 s on 4 vCPUs (Intel Xeon).", "phono3py and FourPhonon, phonon Boltzmann transport with three-phonon scattering and randomly sampled four-phonon processes, after a fit of force constants to given forces (9 atoms, 1,215 three-phonon q-points): 3.2 min on 16 vCPUs (AMD EPYC).", "Together these used 2.3 vCPU-hours."]}}